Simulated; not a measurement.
{"formula": "Rb3Bi", "space_group": "Fm-3m", "property": "Bader charges", "method": {"name": "r²SCAN+rVV10, with Bader's analysis of the density", "program": "our DFT code", "known_error": "In our tests on over 100 crystals, our DFT code's and VASP's mean charges of an element differed by 0.01 e in the median, and by about 0.3 e at most, in perchlorates, where our DFT code's match a calculation with all the electrons."}, "notes": ["A Bader charge is not an oxidation state: in a salt it's usually smaller, and in an alloy it also counts how the atoms share the space.", "Our own script averages the atoms' charges, and gives any maximum of the density on a bond between two like atoms of a non-metal or metalloid to those atoms.", "The values leave out spin–orbit coupling.", "The remaining notes are on the crystal's structure and ground state.", "The ground state's two gaps alone don't show whether spin–orbit coupling has inverted the bands.", "Without spin–orbit coupling, the gap in r²SCAN+rVV10 of a compound of Pb, Bi or Po can be far wider than the real one, as it is in PbTe and Bi₂Te₃.", "With spin–orbit coupling a gap in r²SCAN+rVV10 is usually too narrow, unless the bands are inverted, so it needn't be nearer the real one than the gap without."], "values": {"mean_charges_e": {"Rb": 0.66, "Bi": -1.99}, "mean_basin_volumes_Å3": {"Rb": 32.8, "Bi": 77.4}}, "structure": {"cell": {"a": 8.893}, "sites": [["Rb", "4a", 0, 0, 0], ["Rb", "8c", 0.25, 0.25, 0.25], ["Bi", "4b", 0.5, 0.5, 0.5]], "relaxed_in": "r²SCAN+rVV10", "starting_structure": "a calculated one from the Materials Project"}, "ground_state": {"method": "r²SCAN+rVV10", "program": "our DFT code", "energy_above_hull_meV_per_atom": 0, "magnetic_order": "none"}, "run_times": {"this_property": ["Our DFT code, r²SCAN+rVV10 single point with Bader charges (4 atoms, 6×6×6 k-mesh): 7 s on 4 vCPUs (AMD EPYC)."]}}